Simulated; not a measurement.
{"formula": "MnPt3", "space_group": "P6_3/mmc", "property": "Bader charges", "method": {"name": "r²SCAN, with Bader's analysis of the density", "program": "our DFT code", "known_error": "In our tests on over 100 crystals, our DFT code's and VASP's mean charges of an element differed by 0.01 e in the median, and by about 0.3 e at most, in perchlorates, where our DFT code's match a calculation with all the electrons."}, "notes": ["A Bader charge is not an oxidation state: in a salt it's usually smaller, and in an alloy it also counts how the atoms share the space.", "Our own script averages the atoms' charges, and gives any maximum of the density on a bond between two like atoms of a non-metal or metalloid to those atoms.", "Electrons between the atoms, as in an electride, count as an atom's unless the density has a maximum there.", "The values leave out spin–orbit coupling.", "The remaining notes are on the crystal's structure and ground state.", "r²SCAN can give a metal moments that are too large, or that the real one lacks, and can choose the wrong order."], "values": {"mean_charges_e": {"Mn": 1.12, "Pt": -0.37}, "mean_basin_volumes_Å3": {"Mn": 9.6, "Pt": 16.9}}, "structure": {"cell": {"a": 5.529, "c": 4.552}, "sites": [["Mn", "2c", "1/3", "2/3", 0.25], ["Pt", "6h", 0.8336, 0.6672, 0.25]], "relaxed_in": "r²SCAN", "starting_structure": "a calculated one from the Alexandria database"}, "ground_state": {"method": "r²SCAN", "program": "our DFT code", "energy_above_hull_meV_per_atom": 72, "magnetic_order": "ferromagnetic"}, "notes_on_the_results": {"notes": ["The remaining notes are on the crystal's structure and ground state.", "The crystal lies 72 meV per atom above another structure of this formula, a measured one (COD 1523341) in space group Pm-3m."]}, "run_times": {"this_property": ["Our DFT code, r²SCAN single point with Bader charges (8 atoms, 1,100 k-points, spin-polarised): 73 s on 4 vCPUs (AMD EPYC)."]}}